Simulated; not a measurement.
{"title": "A matched pair for the selective deposition of HfO₂: HfCp(NMe₂)₃, with no inhibitor, on TiSi₂(001) and on SiO₂", "precursor": "HfCp(NMe₂)₃ [(cyclopentadienyl)tris(dimethylamido)hafnium]", "series": ["Selective deposition: HfCp(NMe₂)₃ [(cyclopentadienyl)tris(dimethylamido)hafnium], with no inhibitor, on two surfaces. The first is each member in turn, and the second is amorphous SiO₂ with 4.1 OH per nm²", "Selective deposition: each precursor, with no inhibitor, on two surfaces. The first is bare C54-TiSi₂(001), and the second is amorphous SiO₂ with 4.1 OH per nm²"], "method": "Plane-wave PAW DFT, on periodic slabs. Learned potentials quenched any glass and proposed the poses and paths, and r²SCAN+rVV10 refined the lowest, so it gives the structures, bond lengths and charges. The other functionals' energies are single points on those structures, with hybrids only where the slab has a gap. A lower pose or path may exist, and only a few sorts of first reaction were searched.", "known_errors": "Such calculations failed our test of whether they predict a measured selectivity. A kinetic rule, which we fixed beforehand, turned their energies into a call of growth on one surface, on the other, or with no selectivity. It was right for 22 of 50 published cases (44%), where always saying “no selectivity” is right for 25. Of the 25 selective cases it got 6 and had 3 backwards, and it called 9 of the other 25 selective. Where all the functionals agreed it was right for 19 of 38. On 24 further cases it got 11, as does that same guess. This tests the slabs, the energies and that rule together, and says nothing of any one energy's accuracy. The simpler comparisons of rates that are given here weren't tested themselves, and neither they nor the methods' agreement should be read as a forecast of whether or where a film grows. Each surface is one small, ideal patch, which is taken to stay as it is. A rate is that of the most reactive site that was found, however scarce, so a face with few such sites can seem as reactive as one with many. Steps, grain boundaries, dirt, later reactions, the precursor's decomposition in the gas and the growth of nuclei are left out, so a ratio of first steps' rates isn't a film's selectivity. This method's transition states missed our check against measurements: r²SCAN+rVV10 put 18 of 19, mostly of small molecules on silicon and metals, lower against the gas than experiments do, and was off by 0.38 eV on average (76% of their mean size, or 3.7 decades in a rate at 250 °C), and rev-vdW-DF2 by 0.30 eV (59%). A second check judged r²SCAN+rVV10's mean errors by pass marks that we fixed beforehand. Its measurements are mostly of small molecules, and its desorptions mostly of weakly bound ones, near 200 K. The 55 free-energy barriers to desorption from metals were 22% off, mostly too high, which passes, but is no better than guessing one value for all (rev-vdW-DF2 was 30% off, mostly too low, and misses). Without Au and Ag r²SCAN+rVV10's error is 32%, which would miss. The 31 on bare oxides and graphite were 18% off, which passes (rev-vdW-DF2 was 29% off, and misses). The 20 prefactors of desorption were 1.5 decades off, mostly too high, which only just passes, but is no better than guessing one value for all. The 16 free-energy barriers to a first reaction on metals were 26% off, mostly too low, which misses (rev-vdW-DF2 was 26% off, mostly too low, and misses). The 14 free-energy barriers to a layer's decomposition on metals were 51% off, mostly too high, which misses, and is no better than guessing one value for all (rev-vdW-DF2 was 50% off, and misses). The worst was four times too high, in a perfect layer that left its fragments no free site, and 3 more layers gave no value. The 10 chances that a precursor reacts at a collision were 4.2 decades off, too high in 8, which misses, and is no better than guessing one value for all (rev-vdW-DF2 was 4.0 decades off, too high in 8, and misses). About half of those references are our estimates from the dose that saturates a face, whereas the calculation is for its best site. The 12 chances that H₂ or CH₄ reacts at a collision with a metal were 1.6 decades off, too high in 12, which passes (rev-vdW-DF2 was 1.0 decades off, too high in 10, and passes). The 43 full layers' densities were 27% off, which misses. On metals the outcome was right for 42 of 43 molecules that react on heating, and 18 of 27 that leave whole, which misses. Another 5 of its slowest cases hadn't ended. No rate was checked for a precursor of Mo, Ru or Hf, on a native oxide, or for any precursor on a layer. The TiSi₂(001) slab isn't in its lowest form. The values here count from the slab as it was prepared, unless they say otherwise. We didn't test whether a state has taken a lower form. The SiO₂ slab isn't in its lowest form. The values here count from the slab as it was prepared, unless they say otherwise.", "definitions": "Energies are electronic ones, in eV, with no zero-point term. A binding energy, a top and a reaction energy count from the surface and the molecule apart, and are negative where they lie lower. A reaction's top is its highest saddle, or what stands in for one, and its products may lie higher still. Its barrier is that top above the whole molecule's bound state, as it's given. No barrier was searched between that state and the gas or a path's start, so the desorption barrier is taken as the binding's size. A reaction's values are those of the site where its path was followed, and its product may lie lower at another. A table of the fastest reaction's rates takes each method's own fastest at each temperature. A star marks what is bound to the surface, and ·H a molecule or ligand that has taken up a hydrogen.", "rates": {"about": "Rates are by transition-state theory, from each named method's energies on r²SCAN+rVV10's structures, with a value for each temperature. The spread is the range of the methods' logarithms. rev-vdW-DF2 and optB88-vdW are close kin, so their agreement shows little. Gases are ideal, with their translation, rigid rotation, symmetry number and spin. Calculated vibrations are r²SCAN+rVV10's harmonic ones, of the whole molecule and of the surface's light atoms that it engages. A small imaginary one counts as real, and any under 50 cm⁻¹ is raised to that. Estimated vibrations come from a rule of ours, which turns a gas's rigid motions into soft vibrations and is fitted to calculated ones, so their prefactors are only typical ones. On 919 calculated states, most of them outside that fit, it misses the free energy's thermal part by 12% on average (about 13-fold in a rate at 280 °C), and by far more with bulky ligands, so it's shifted to match a like calculated state where there is one. Every site is taken to cover 0.2 nm², to match the calculated one, to ignore its neighbours and to trap each molecule that strikes it while it's empty. Desorption follows from that by detailed balance. “At once” marks a constant over kT/h, about 10¹³ s⁻¹, where this theory fails and no spread is given. A reaction's rate is how fast an unreacted site is converted for good, if that were its only reaction. A product can fall back until its by-product leaves, or until a further step uses it up, which is assumed to take a second. Only the time that a site spends unreacted is counted, so a rate can exceed that step's. The rate includes the wait for a molecule, so it can't exceed the collisions, and methods that all reach that limit may still differ on the barrier. Tunnelling, other conformers and a weakly bound molecule's free gliding are left out, so the spread isn't the whole error. These are single steps on an ideal face, and not rates of growth.", "celsius": [150, 250, 350], "pressures_Pa": {"precursor": 10}}, "surfaces": {"TiSi₂(001)": {"is": "bare C54-TiSi₂(001)", "note": "This four-layer slab takes a slight (2×1) distortion, which is calculated and not a measured one.", "work_function_eV": {"r²SCAN+rVV10": 3.84}}, "SiO₂": {"is": "amorphous SiO₂ with 4.1 OH per nm²", "note": "This is one patch of 1.5 nm² of one glass, whose sites differ from each other and from other patches'. It has strained small rings, and hollows about 5 Å deep.", "slab's_band_edges_from_the_vacuum_eV": {"r²SCAN+rVV10": {"highest_filled": -8.15, "lowest_empty": -1.93}, "HSE06-D3(BJ)": {"highest_filled": -9.09, "lowest_empty": -1.75}}}}, "precursor_on_the_clean_surfaces": {"TiSi₂(001)": {"cell": "1.57 nm², 96 atoms before the gas, 3×3 k-points and 510 eV", "doubts": ["Some of these results are doubtful; see the notes after them."], "whole_molecule": {"held_by": "2 bonds between its Hf and the face's Si, 2 bonds between its N and the face's Ti and 1 bond between its C and the face's Ti", "shortest_distances_Å": {"its Hf to the face's Si": 2.68, "its N to the face's Ti": 2.13, "its C to the face's Ti": 2.49}, "its_most_stretched_bond": "Hf–C, by 63%", "bader_charge_of_the_bound_molecule_e": -0.53, "binding_energy_eV": {"r²SCAN+rVV10": -2.32, "rev-vdW-DF2": -2.16, "optB88-vdW": -2.26, "spread": "0.16 eV (7%)"}, "vibrations": "calculated", "desorption": {"log10_prefactor_per_second_at_250_C": 22.0, "log10_rate_constant_per_second": {"r²SCAN+rVV10": [-4.9, 0.3, 3.7], "rev-vdW-DF2": [-3.0, 1.8, 5.0], "optB88-vdW": [-4.2, 0.8, 4.2], "spread": [1.9, 1.5, 1.3]}}}, "fastest_reaction_by_r²SCAN+rVV10_at_250_C": {"equation": "HfCp(NMe₂)₃ → Hf(C₅H₅)(NMe₂)₂* + NMe₂*", "doubts": ["Some of these results are doubtful; see the notes after them."], "sort": "scission of its Hf–NMe₂ bond", "lengths_at_its_top_Å": {"Hf–N, parting": 3.75}, "bader_charge_of_the_gas's_atoms_at_its_end_e": -0.77, "barrier_eV": {"r²SCAN+rVV10": 0.02, "rev-vdW-DF2": 0.0, "optB88-vdW": 0.07, "spread": "0.07 eV"}, "reaction_energy_eV": {"r²SCAN+rVV10": -2.7, "rev-vdW-DF2": -2.52, "optB88-vdW": -2.53, "spread": "0.18 eV (7%)"}, "vibrations": "calculated", "log10_prefactor_per_second_at_250_C": 12.0, "notes_on_the_results": {"doubts": ["By r²SCAN+rVV10 at 250 °C its product mostly falls back, so its rate rests on the assumed further step, and would be higher if that is quicker, as when its parts move apart on the metal or one of them desorbs.", "One of its bonds parts where no saddle was located, so its saddle is that of another stage."]}}, "log10_rate_of_the_fastest_reaction_per_site_per_second": {"r²SCAN+rVV10": [3.2, 2.4, 1.7], "rev-vdW-DF2": [2.9, 2.2, 0.6], "optB88-vdW": [1.9, 1.3, 0.6], "spread": [1.3, 1.1, 1.1]}, "other_reactions": [{"equation": "HfCp(NMe₂)₃ → Hf(NMe₂)₃* + C₅H₅*", "doubts": ["Some of these results are doubtful; see the notes after them."], "r²SCAN+rVV10": {"reaction_energy_eV": -2.38}, "notes_on_the_results": {"doubts": ["At 250 °C its product mostly falls back.", "One of its bonds parts where no saddle was located, so its saddle is that of another stage."]}}], "notes_on_the_results": {"doubts": ["The bound molecule has a bond far longer than in the gas (Hf–C, by 63%), so it's only loosely called whole. Its binding, and the barriers that count from it, are those of a molecule that has already opened or partly come apart."]}}, "SiO₂": {"cell": "1.45 nm², 101 atoms before the gas, 1×1 k-points and 540 eV", "doubts": ["Some of these results are doubtful; see the notes after them."], "whole_molecule": {"held_by": "1 hydrogen bond between its N and the face's H", "shortest_distances_Å": {"its N to the face's H": 1.6}, "its_most_stretched_bond": "Hf–N, by 5%", "bader_charge_of_the_bound_molecule_e": 0.15, "binding_energy_eV": {"r²SCAN+rVV10": -1.3, "rev-vdW-DF2": -1.15, "optB88-vdW": -1.51, "HSE06-D3(BJ)": -1.37, "ωB97M-V": -1.32, "spread": "0.36 eV (28%)"}, "vibrations": "calculated", "desorption": {"log10_prefactor_per_second_at_250_C": 20.6, "log10_rate_constant_per_second": {"r²SCAN+rVV10": [6.2, 9.0, 10.9], "rev-vdW-DF2": [8.0, 10.4, 12.0], "optB88-vdW": [3.7, 6.9, 9.1], "HSE06-D3(BJ)": [5.4, 8.3, 10.3], "ωB97M-V": [6.0, 8.8, 10.7], "spread": [4.3, 3.5, 2.9]}}}, "fastest_reaction_by_r²SCAN+rVV10_at_250_C": {"equation": "O–H* + HfCp(NMe₂)₃ → O–Hf(C₅H₅)(NMe₂)₂* + HNMe₂", "sort": "exchange of its NMe₂ with the face's O–H", "lengths_at_its_top_Å": {"O–H, parting": 1.85, "H–N, forming": 1.02, "Hf–O, forming": 2.92}, "barrier_eV": "Its top lies below the bound state that is given.", "reaction_energy_with_the_by_product_in_the_gas_eV": {"r²SCAN+rVV10": -1.74, "rev-vdW-DF2": -1.66, "optB88-vdW": -1.95, "HSE06-D3(BJ)": -1.9, "ωB97M-V": -1.85, "spread": "0.29 eV (17%)"}, "desorption_barrier_of_the_by_product_eV": {"r²SCAN+rVV10": 0.58, "rev-vdW-DF2": 0.46, "optB88-vdW": 0.57, "HSE06-D3(BJ)": 0.44, "ωB97M-V": 0.62, "spread": "0.18 eV (31%)"}, "vibrations": "calculated"}, "log10_rate_of_the_fastest_reaction_per_site_per_second": {"r²SCAN+rVV10": [4.1, 4.1, 4.0], "rev-vdW-DF2": [4.1, 4.1, 4.0], "optB88-vdW": [4.1, 4.1, 4.0], "HSE06-D3(BJ)": [4.1, 4.1, 4.0], "ωB97M-V": [4.1, 4.1, 4.0], "spread": [0.0, 0.0, 0.0]}, "other_reactions": [{"equation": "O–H* + HfCp(NMe₂)₃ → O–Hf(NMe₂)₃* + CpH", "doubts": ["Some of these results are doubtful; see the notes after them."], "r²SCAN+rVV10": {"reaction_energy_with_the_by_product_in_the_gas_eV": -0.67}, "notes_on_the_results": {"doubts": ["Another proposed path, which might be lower, came to nothing in DFT."]}}], "notes_on_the_results": {"doubts": ["One of its paths starts from a minimum at about -1.8 eV in r²SCAN+rVV10, which lies below the bound molecule but wasn't counted as whole. A molecule that settles there is held more firmly, and may face higher barriers, than is given."]}}}, "comparison": {"about": "These are calculated steps on ideal slabs, and no forecast of whether or where a film grows, even where the methods agree. A rule that we built on such steps called 22 of 50 published cases of selective deposition rightly (44%), where always saying “no selectivity” gets 25. What follows comes from the same states as the rates above. The precursor's uptake is how often an empty site gains it for at least a second. Where the bound molecule stays that long, every collision is assumed to count, less any that a calculated saddle before that state turns back. Otherwise it's the collisions times the chance of its likeliest reaction that leaves its central atom there. It has a range where a product can fall back or carry that atom off, or where the whole molecule, if it ignored its neighbours, would fill most sites but leaves within a second, as the further step that uses that state up takes a second or no time. Where r²SCAN+rVV10 has a by-product leave within that second, its calculated exit is the further step, and gives no range.", "log10_of_the_precursor's_uptake_on_TiSi₂(001)_over_that_on_SiO₂": {"r²SCAN+rVV10": [0.0, 0.0, "-1.8 to 0.0"], "rev-vdW-DF2": [0.0, -0.1, "-3.3 to 0.0"], "optB88-vdW": [0.0, -0.1, "-3.2 to 0.0"], "spread": [0.0, 0.1, 1.5]}, "at_250_C": "By r²SCAN+rVV10, on TiSi₂(001) the precursor is taken up by reacting (HfCp(NMe₂)₃ → Hf(C₅H₅)(NMe₂)₂* + NMe₂*), at about 10^4 s⁻¹. On TiSi₂(001) that uptake is an empty site's, but most sites hold the whole molecule, and so react at about 10^2 s⁻¹. On TiSi₂(001) part of that reaction's way has no calculated top, so the rate may be too high. On SiO₂ the precursor is taken up by reacting (O–H* + HfCp(NMe₂)₃ → O–Hf(C₅H₅)(NMe₂)₂* + HNMe₂), at about 10^4 s⁻¹. Its calculated uptake is within tenfold on the two by all 3 methods. It's over 1 s⁻¹ on both by all 3 methods."}, "run_times": {"about": "Measured hours of all the calculations that this pair draws on, most of which other records share. A card is a GPU.", "programs": ["dft", "dft", "PET-MAD-S 1.6.0", "dft-python", "simple-dftd3 1.7"], "r²SCAN+rVV10": {"core_hours": 923.76, "card_hours": 0.55}, "rev-vdW-DF2": {"core_hours": 33.7}, "optB88-vdW": {"core_hours": 34.33}, "HSE06-D3(BJ)": {"core_hours": 2.48, "card_hours": 0.08}, "ωB97M-V": {"core_hours": 16.42, "card_hours": 0.17}, "searches, and other runs": {"core_hours": 203.81, "card_hours": 0.08}}}